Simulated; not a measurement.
{"formula": "MgV2O6", "space_group": "C2/m", "property": "point defect", "of": {"defect": "Dy on Mg's site"}, "method": {"name": "HSE06 supercell at one k-point, with the atoms held where r²SCAN left them after a search in PBEsol, and corrected for its size, with the 4f electrons of Dy held in the core, as many as Dy³⁺ has", "program": "VASP 6.6.1, with our DFT code for the band gap and the permittivities, and pydefect 0.10.1 for the correction", "known_error": "This sort of defect wasn't checked systematically, but donors' levels deeper than 0.1 eV were 0.3 eV from measured ones on average, and anion vacancies' 0.5 eV; any level at which the 4f shell of Dy gains or loses an electron is missing, and so is any charge that needs one."}, "notes": ["Charges from +1 to −1 were calculated, in a supercell of 72 atoms whose images lie 9.7 Å apart. There, at one mean-value k-point, away from Γ, VASP relaxed ten defect structures with PBEsol, and then, with r²SCAN, the best at each charge that the defect held. A relaxation stops, often at its first step in the second functional, once it is predicted to gain under 4 meV more in the first or 8 meV in the second, and that gain is counted. One that runs out of steps may have up to 50 meV left. The size correction (after Kumagai and Oba) uses a static permittivity of 8.1 to 19.4 by axis.", "The 4f electrons of Dy are held in the core, so any band edge, level or trapping that they would bring is left out.", "Each charge's spin was chosen in PBEsol, at a k-point that splits degenerate levels, so a higher one may be the true one. Only the nearest neighbours are listed, so longer bonds may be left out.", "In such a compound of V, HSE06's gap may be too wide as well as too narrow, and the levels' depths err with it.", "The remaining notes are on the crystal's structure and ground state.", "A real form can lie above another if it is made at high pressure or temperature. DFT can also misrank two forms, as r²SCAN puts rutile above anatase, and hcp Co above bcc.", "In our tests on thirteen oxides of pentavalent V, the gap in r²SCAN was from 13% narrower than the measured one to 30% wider, and more often wider."], "caution": "Some of these results are doubtful; see the notes after them.", "structure": {"cell": {"a": 9.327, "b": 3.439, "c": 6.784, "beta": 111.58}, "sites": [["Mg", "2a", 0, 0, 0], ["V", "4i", 0.1952, 0, 0.6596], ["O", "4i", 0.0416, 0, 0.7267], ["O", "4i", 0.3085, 0, 0.4364], ["O", "4i", 0.3488, 0, 0.8853]], "relaxed_in": "r²SCAN", "starting_structure": "a measured one from the Crystallography Open Database"}, "values": {"host_band_gap_eV": 4.16, "stable_charges": null, "transition_levels": [{"charges": "+1/0", "above_valence_band_eV": 2.97, "below_conduction_band_eV": 1.19}, {"charges": "0/-1", "above_valence_band_eV": null, "below_conduction_band_eV": null}]}, "ground_state": {"method": "r²SCAN", "program": "our DFT code", "energy_above_hull_meV_per_atom": 13, "magnetic_order": "none"}, "notes_on_the_results": {"notes": ["VASP then ran HSE06 on three of the defect's structures and on the perfect cell, with the atoms held. Those are the states that were stable in r²SCAN or might become so, and the hybrid hasn't tested any other charge. The valence-band top is the perfect cell's highest level, moved by r²SCAN's step from its k-point to the true top, and the gap of 4.2 eV is HSE06's by our DFT code.", "The study in r²SCAN has these doubts. At a charge of −1, but for the move of the conduction-band bottom to HSE06's, electrons are bound hardly more deeply than in the perfect crystal, if at all, and may lie on the host. So that charge isn't counted. Whether a charge more negative than 0 is stable isn't known, since that turns on an energy that this method can't give. The hybrid ran only on its structures, so a level beside a charge of −1 isn't settled here either.", "As the Fermi level rises through the gap, the defect's charge seems to go from +1 to 0, then −1. (+1/0) lies 2.97 eV above the valence-band top and 1.19 eV below the conduction-band bottom. (0/−1) isn't settled, and came out 3.44 eV above the valence-band top and 0.71 eV below the conduction-band bottom.", "Counting from the valence-band top, the study from r²SCAN's energies, in the same gap, has (+1/0) at 3.12 eV; (0/−1) at 3.96 eV. Not all of that study's levels are settled.", "At a charge of +1, it has 6 O at 2.20 to 2.29 Å, where Mg had 6 O at 2.03 to 2.18 Å. At a charge of 0, with one unpaired electron and 76% of the atoms' spin on one V, it has 7 O at 2.21 to 2.51 Å, where Mg had 6 O at 2.03 to 2.18 Å, and lies 0.4 Å off the site. At a charge of −1, with two unpaired electrons and 71% of the atoms' spin on two V, it has 7 O at 2.17 to 2.51 Å, where Mg had 6 O at 2.03 to 2.18 Å, and lies 0.4 Å off the site.", "At a charge of −1, HSE06 leaves a force of 2.2 eV/Å, net of any in the perfect cell, on an atom, so that state might gain up to some tenths of an eV by relaxing.", "The remaining notes are on the crystal's structure and ground state.", "The crystal lies 13 meV per atom above another structure of this formula, one built by analogy with a form of NiV₂O₆, in space group C2/c."]}, "run_times": {"this_property": ["Our DFT code, r²SCAN single point (9 atoms, 108 k-points): 7 s on 4 vCPUs (AMD EPYC).", "Our DFT code, HSE06 single point with band energies (9 atoms, 108 k-points, bands at 6 k-points): 45 s on 16 vCPUs (AMD EPYC).", "Our DFT code, r²SCAN single point with band energies (9 atoms, 240 k-points, bands at 4 k-points): 8 s on 4 vCPUs (AMD EPYC).", "Our DFT code, r²SCAN DFPT Γ-point phonons, permittivity and Born charges with their ground state (9 atoms, 108 k-points, 108-point k-mesh for the density and further k-points of its own for the field's response): 13 s on 16 vCPUs (AMD EPYC).", "pydefect, finite-size charge corrections, 11 runs: 2 to 3 s each on 4 vCPUs, summing to 24 s.", "Its runs, timed or not, include those on the perfect crystal, and the semilocal search for the defect's structures."]}}